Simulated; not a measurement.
{"formula": "NaSmSe2", "space_group": "R-3m", "property": "point defect", "of": {"defect": "Fe on Sm's site"}, "method": {"name": "DD-RSH-CAM supercell at one k-point, with the atoms held where r²SCAN+rVV10 left them after a search in PBEsol, and corrected for its size", "program": "VASP 6.6.1, with our DFT code for the band gap and the permittivities, and pydefect 0.10.1 for the correction", "known_error": "Only four levels of V to Ni in semiconductors were checked, which were 0.5 eV from measured ones on average and up to 1.2."}, "notes": ["Charges from +3 to −3 were calculated, in a supercell of 48 atoms whose images lie 11.1 Å apart. There, at one mean-value k-point, away from Γ, VASP relaxed 39 defect structures with PBEsol, and then, with r²SCAN+rVV10, the best at each charge that the defect held. A relaxation stops, often at its first step in the second functional, once it is predicted to gain under 4 meV more in the first or 8 meV in the second, and that gain is counted. One that runs out of steps may have up to 50 meV left. The size correction (after Kumagai and Oba) uses a static permittivity of 9.2 to 16.2 by axis.", "Where Fe has a partly filled d or f shell, its levels are less sure, since its structures and spins come from semilocal functionals, and a hybrid too can misplace such a shell.", "Only the nearest neighbours are listed, so longer bonds may be left out.", "The remaining notes are on the crystal's structure and ground state.", "Sm is calculated as trivalent, with its 4f electrons held in the core, so their moment and levels are left out. Its PAW file is pslibrary's, regenerated with an added f projector that was set by agreement with VASP.", "Sm's empty 4f level may really lie below the conduction band, and narrow the gap.", "The gap in r²SCAN+rVV10 is usually too narrow, unless a real 4f level lies inside it."], "caution": "Some of these results are doubtful; see the notes after them.", "structure": {"cell": {"a": 4.191, "c": 20.617}, "sites": [["Na", "3a", 0, 0, 0], ["Sm", "3b", 0, 0, 0.5], ["Se", "6c", 0, 0, 0.2458]], "relaxed_in": "r²SCAN+rVV10", "starting_structure": "a calculated one from the Materials Project"}, "values": {"host_band_gap_eV": 3.01, "stable_charges": [1, 0, -1], "transition_levels": [{"charges": "+1/0", "above_valence_band_eV": 0.01, "below_conduction_band_eV": 2.99}, {"charges": "0/-1", "above_valence_band_eV": 1.13, "below_conduction_band_eV": 1.88}]}, "ground_state": {"method": "r²SCAN+rVV10", "program": "our DFT code", "energy_above_hull_meV_per_atom": 0, "magnetic_order_without_4f_moments": "none"}, "notes_on_the_results": {"notes": ["VASP then ran DD-RSH-CAM on five of the defect's structures and on the perfect cell, with the atoms held. Those are the states that were stable in r²SCAN or might become so, with any other spin that lay lowest in PBEsol but that neither of the two could hold, and the hybrid hasn't tested any other charge. The valence-band top is the perfect cell's highest level, moved by r²SCAN's step from its k-point to the true top, and the gap of 3.0 eV is DD-RSH-CAM's by our DFT code. The 4f electrons of Sm are held in the core, so any band edge, level or trapping that they would bring is left out. DD-RSH-CAM's share of exact exchange falls from 100% at short range to 18% at long range, which is the inverse of the crystal's electronic permittivity, and is half way between at 0.4 Å.", "As the Fermi level rises through the gap, the defect's charge goes from +1 to 0, then −1. (+1/0) lies 0.01 eV above the valence-band top and 2.99 eV below the conduction-band bottom. (0/−1) lies 1.13 eV above the valence-band top and 1.88 eV below the conduction-band bottom.", "Counting from the valence-band top, the study from r²SCAN+rVV10's energies, in HSE06's gap of 2.5 eV, has (+1/0) at 0.23 eV; (0/−1) at 1.37 eV. That puts (+1/0) 2.31 eV and (0/−1) 1.17 eV below HSE06's conduction-band bottom.", "At a charge of −1, with four unpaired electrons and 98% of the atoms' spin on one Fe, it has 6 Se at 2.77 to 2.80 Å, where Sm had 6 Se at 2.92 Å. At a charge of 0, with five unpaired electrons and 91% of the atoms' spin on one Fe, it has 6 Se at 2.70 Å, where Sm had 6 Se at 2.92 Å. At a charge of +1, with four unpaired electrons and 88% of the atoms' spin on one Fe, it has 6 Se at 2.51 to 2.85 Å, where Sm had 6 Se at 2.92 Å.", "At a charge of +2, DD-RSH-CAM leaves a force of 0.7 eV/Å, net of any in the perfect cell, on an atom of a localised state that misses being stable by 0.10 eV, so that state might gain up to some tenths of an eV by relaxing.", "The level (+1/0) lies so near the valence-band top that the charge +1 may not be stable.", "The remaining notes are on the crystal's structure and ground state.", "An estimate puts this formula's other structure higher. It rests on a stored DFT result in VASP's r²SCAN+rVV10, shifted by a fit to the scale of our DFT code's r²SCAN+rVV10. Only the shift depends on a structure that a learned potential relaxed."]}, "run_times": {"this_property": ["Our DFT code, r²SCAN DFPT permittivity and Born charges with their ground state (4 atoms, 196 k-points, 256-point k-mesh for the field's response in a reduced basis, 1,944-point k-mesh for the sum of the electric susceptibility): 3.4 min on 4 vCPUs (AMD EPYC).", "Our DFT code, RPA@r²SCAN dielectric matrix at one q-point with its ground state (4 atoms, 4 k-points, 938 empty bands, 150 eV screening cutoff): 13 s on 16 vCPUs (Intel Xeon).", "Our DFT code, DD-RSH-CAM single point (4 atoms, 108 k-points): 17 s on 16 vCPUs (AMD EPYC).", "Our DFT code, r²SCAN single point, 2 runs (4 atoms): 6 s (108 k-points) and 8 s (392 k-points) on 4 vCPUs (AMD EPYC).", "Our DFT code, r²SCAN single point with band energies, 3 runs (4 atoms): from 5 s (196 k-points, bands at 4 k-points) to 9 s (108 k-points, bands at 68 k-points) on 4 vCPUs (AMD EPYC), summing to 20 s.", "Our DFT code, HSE06 single point with band energies (4 atoms, 108 k-points, bands at 1 k-point): 18 s on 16 vCPUs (AMD EPYC).", "Our DFT code, r²SCAN DFPT Γ-point phonons, permittivity and Born charges with their ground state (4 atoms, 196 k-points, 256-point k-mesh for the field's response in a reduced basis, 1,944-point k-mesh for the sum of the electric susceptibility): 4.8 min on 4 vCPUs (AMD EPYC).", "pydefect, finite-size charge corrections, 45 runs: 2 to 4 s each on 4 vCPUs, summing to 1.9 min.", "Its runs, timed or not, include those on the perfect crystal, and the semilocal search for the defect's structures."]}}